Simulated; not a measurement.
{"formula": "K3CmSb2O6", "space_group": "P-3m1", "property": "relaxed structure and formation energy", "method": {"name": "r²SCAN", "program": "dft", "known_error": "On compounds of Pa to Cm in our tests, with or without rVV10, it missed over 50 measured formation enthalpies by 0.07 to 0.08 eV per atom and 147 volumes by 2.2% on average."}, "notes": ["DFT took every step of the relaxation. No distortion of lower symmetry was looked for, except any that an order of spins or orbitals brings, so the crystal may be unstable against one.", "The values with spin–orbit coupling rest on a further run, with no atom moved and the spins started along c. All the others leave it out. With Pa to Cm we haven't tested the coupling's effect on the formation energy against measurement, and it can differ much between functionals and between programs.", "The hull is built from a list of measured and predicted phases of these elements, in the same method. Most of those were relaxed by a learned potential and then loosely by DFT, which in a few left the potential's cell as it was.", "In our tests the cohesive energies of Th to Cm missed by up to 1 eV per atom.", "The density takes Cm's mass number as 247.", "A label such as K1 counts that element's sites, in the structure's order.", "Our list of phases has no other structure of this formula, so none was compared.", "Nearly all the compounds of Cm from which the hull is built are copies of like elements' compounds, so a missing competing phase is likelier than usual.", "Curium has no stable isotope, so this crystal is radioactive.", "Its gap is called direct or indirect in the zone of the magnetic cell, which is twice as large as the crystal's primitive cell and folds its bands.", "The gap in r²SCAN is typically 20 to 30% too narrow, by our tests.", "With spin–orbit coupling a gap in r²SCAN is usually too narrow, so it needn't be nearer the real one than the gap without.", "r²SCAN can choose the wrong magnetic order, or give one to a crystal that really has none."], "values": {"formation_energy_eV_per_atom": -2.098, "energy_above_hull_meV_per_atom": 0, "cohesive_energy_eV_per_atom": 4.47, "band_gap_eV": 2.61, "gap_is_direct": false, "least_direct_gap_eV": 2.82, "density_g_per_cm3": 5.02, "volume_Å3_per_atom": 19.41, "magnetic_order": "antiferromagnetic", "kind_of_order_is_decided_in_this_method": true, "net_moment_μB_per_formula_unit": 0.0, "formation_energy_with_spin_orbit_eV_per_atom": -2.087, "band_gap_with_spin_orbit_eV": 2.2, "dimensions_of_bonding": 3, "is_polar": false, "nearest_neighbours_Å": {"Sb–O": 1.93, "Cm–O": 2.33, "K–O": 2.86}, "neighbours": {"K1": "6 O at 2.86 Å", "K2": "9 O (3 at 2.94 and 6 at 3.09 Å)", "Cm": "6 O at 2.33 Å [CmO₆ octahedron]", "Sb": "3 O at 1.93 Å [SbO₃ trigonal pyramid]", "O": "1 Sb at 1.93 Å, 1 Cm at 2.33 Å and 4 K (1 at 2.86, 1 at 2.94 and 2 at 3.09 Å)"}, "shortest_distances_of_other_pairs_Å": {"K–Sb": 3.37, "K–Cm": 3.57}, "lowest_mixture_of_other_formulas": [{"formula": "K4Sb2O5", "space_group": "Pnma", "share_of_atoms": 0.672, "formation_energy_eV_per_atom": -1.679, "structure_is_from": "the Materials Project"}, {"formula": "Cm3SbO7", "space_group": "Cmcm", "share_of_atoms": 0.306, "formation_energy_eV_per_atom": -3.004, "structure_is_by_analogy": true}, {"formula": "KSb2", "space_group": "C2/m", "share_of_atoms": 0.017, "formation_energy_eV_per_atom": -0.403, "structure_is_from": "the Materials Project"}, {"formula": "Sb", "share_of_atoms": 0.006}], "energy_above_that_mixture_meV_per_atom": -44}, "structure": {"cell": {"a": 6.138, "c": 7.139}, "sites": [["K", "1a", 0, 0, 0], ["K", "2d", "1/3", "2/3", 0.3576], ["Cm", "1b", 0, 0, 0.5], ["Sb", "2d", "1/3", "2/3", 0.8299], ["O", "6i", 0.1751, 0.8249, 0.6961]], "relaxed_in": "r²SCAN", "before_relaxation": {"source": "a guess, made by putting other elements into another crystal's structure, with its cell estimated from like compounds, by learned potentials and a fit to DFT's volumes", "space_group": "P-3m1", "cell": {"a": 6.141, "c": 7.229}, "sites": [["K", "1a", 0, 0, 0], ["K", "2d", "1/3", "2/3", 0.3544], ["Cm", "1b", 0, 0, 0.5], ["Sb", "2d", "1/3", "2/3", 0.824], ["O", "6i", 0.1737, 0.8263, 0.693]]}}, "notes_on_the_results": {"notes": ["Through its 6 O, Cm shares corners with 6 Sb. Through its 3 O, Sb shares corners with 3 Cm. That count leaves out K.", "The formation energy is relative to bcc K, antiferromagnetic distorted double hcp Cm, rhombohedral Sb and O₂ molecules.", "The relaxed crystal is itself among the listed phases, one built by analogy with a form of K₃SmSb₂O₆."]}, "run_times": {"relaxation_and_ground_state": ["r²SCAN single point, 6 runs (spin-polarised): from 19 s (12 atoms, 36 k-points, light settings) to 79 s (12 atoms, 180 k-points) on 4 vCPUs (Intel Xeon), summing to 4.8 min.", "r²SCAN single point, 2 runs (24 atoms, spin-polarised): 17 s (24 k-points, light settings) and 79 s (90 k-points) on 16 vCPUs (Intel Xeon).", "r²SCAN relaxation (12 atoms, 4×4×4 k-mesh, spin-polarised, 6 steps): 47 s on 16 vCPUs (Intel Xeon).", "r²SCAN single point with band energies, 4 runs (24 atoms, spin-polarised): from 42 s (18 k-points, bands at 13 k-points) to 2.2 min (90 k-points, bands at 73 k-points) on 16 vCPUs (Intel Xeon), summing to 5.5 min.", "r²SCAN+SOC single point with band energies, 2 runs (24 atoms, 18 k-points): 5.1 min (bands at 13 k-points) and 40 min (with a search for the band edges over many further k-points) on 16 vCPUs (Intel Xeon).", "Together these used 14 vCPU-hours."]}}